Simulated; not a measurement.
{"formula": "CaMg2F6", "space_group": "C2/m", "property": "band gap under pressure", "method": {"name": "r²SCAN, from cells of slightly less and more volume with the shape and atoms relaxed, at 0 K", "program": "dft", "known_error": "In our tests of r²SCAN on nine mostly stiff crystals without moments, the gap's dE/d ln V was on average 1.0 eV from the measured one and its dE/dP 7 meV per GPa, though a soft crystal's error per GPa can be many times that."}, "notes": ["The remaining notes are on the crystal's structure and ground state.", "The gap of a halide in r²SCAN is typically 25 to 35% too narrow, by our tests."], "values": {"gap_slope_with_pressure_meV_per_GPa": 61.3, "gap_slope_with_log_volume_eV": -4.38, "least_direct_gap_slope_with_log_volume_eV": -4.1, "hydrostatic_bulk_modulus_GPa": 71.5}, "structure": {"cell": {"a": 9.929, "b": 3.816, "c": 7.023, "beta": 118.04}, "sites": [["Ca", "2a", 0, 0, 0], ["Mg", "4i", 0.1732, 0, 0.5976], ["F", "4i", 0.0158, 0, 0.69], ["F", "4i", 0.2926, 0, 0.4208], ["F", "4i", 0.3482, 0, 0.8833]], "relaxed_in": "r²SCAN", "starting_structure": "a calculated one from the Alexandria database"}, "ground_state": {"method": "r²SCAN", "program": "dft", "energy_above_hull_meV_per_atom": 41, "band_gap_eV": 7.96, "magnetic_order": "none"}, "notes_on_the_results": {"notes": ["With 2% less and more volume (steps of 0.02 in ln V), and the shape and atoms relaxed, the pressure changes by +1.48 and −1.38 GPa, which is a bulk modulus of 71.5 GPa. Each 1% of volume changes a by 0.40%, b by 0.25% and c by 0.38%, and the angles too.", "The r²SCAN gap changes by +87 meV when squeezed and by −88 meV when stretched, so dE/d ln V is −4.38 eV and dE/dP is 61.3 meV per GPa.", "The least direct gap changes by +82 meV when squeezed and by −82 meV when stretched, so its dE/d ln V is −4.10 eV and its dE/dP is 57.3 meV per GPa."]}, "run_times": {"this_property": ["r²SCAN relaxation in a fixed cell, 7 runs (9 atoms, 360 k-points): from 6 s (1 step) to 17 s (4 steps) on 16 vCPUs (AMD EPYC), summing to 79 s.", "r²SCAN single point with band energies, 3 runs (9 atoms, 100 k-points, bands at 85 k-points): 8 to 12 s each on 4 vCPUs (AMD EPYC), summing to 30 s.", "Together these used 23 vCPU-minutes."]}}